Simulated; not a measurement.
{"formula": "Co(VO)2(PO4)2", "space_group": "P2_1/c", "property": "surface energy and band edges", "of": {"face": "(0 0 1)", "terminations": ["O, with V at 1.45 Å, Co at 1.70 Å, 2 O at 2.27 Å, 2 O at 2.61 Å, O at 3.19 Å, 2 P at 3.30 Å and 2 O at 3.98 Å beneath it as cut", "O, with V at 1.45 Å, 2 O at 2.27 Å, 2 O at 2.61 Å, O at 3.19 Å, 2 P at 3.30 Å and 2 O at 3.98 Å beneath it as cut"]}, "method": {"name": "r²SCAN+U (U = 2.3 eV on Co and 1 eV on V) on a slab", "program": "dft"}, "notes": ["The cut isn't flat, but goes round some atoms.", "The cut breaks 11.3 V–O (2.04 to 2.27 Å) and 9.4 Co–O (2.06 to 2.09 Å) bonds per nm², for the two new faces together.", "The slab's two sides differ, so its energy and stress are their means, and any pair of numbers is in the order of the terminations.", "With a U, the d or f electrons at a face may have several states, and no other was sought.", "The slab is bare and stoichiometric. A learned potential (PET-OMat) chose its cut.", "The remaining notes are on the crystal's structure and ground state.", "In our tests on oxides, the gap in r²SCAN with a U missed measured ones by 0.5 eV on average, and was about as often too wide as too narrow.", "r²SCAN+U can choose the wrong magnetic order, or give one to a crystal that really has none."], "caution": "Some of these results are doubtful; see the notes after them.", "values": {"mean_surface_energy_J_per_m2": null, "ionisation_energy_eV": null, "electron_affinity_eV": null}, "structure": {"cell": {"a": 7.289, "b": 7.304, "c": 7.356, "beta": 119.97}, "sites": [["Co", "2a", 0, 0, 0], ["V", "4e", 0.2623, 0.2228, 0.4611], ["P", "4e", 0.252, 0.6234, 0.249], ["O", "4e", 0.0538, 0.7489, 0.1452], ["O", "4e", 0.2274, 0.0027, 0.9058], ["O", "4e", 0.2358, 0.1609, 0.2328], ["O", "4e", 0.2658, 0.5083, 0.0849], ["O", "4e", 0.4406, 0.7512, 0.3601]], "relaxed_in": "r²SCAN+U (U = 2.3 eV on Co and 1 eV on V)", "starting_structure": "a calculated one from the Materials Project", "slab": {"atoms": 120, "thickness_A": 25.5, "surface_cell": {"a": 7.29, "b": 7.3, "gamma": 90.0}}}, "ground_state": {"method": "r²SCAN+U", "program": "dft", "energy_above_hull_meV_per_atom": 0, "magnetic_order": "antiferromagnetic"}, "notes_on_the_results": {"notes": ["As cut, the slab has an electric field inside, from a polar cut or from charge that passes between its sides, and it wasn't relaxed. Another termination of this face needn't have one. Such a field tilts a slab's levels, and makes its energy depend on its thickness. So its figures are unreliable, and none is given as a value."], "on_the_method": {"known_error": "None applies, since it gives no value."}}, "run_times": {"this_property": ["The learned potential PET-OMat, first guess at the structure, which DFT may not use (60 atoms): 10 s on 4 vCPUs (AMD EPYC).", "The learned potential PET-OMat, screening and relaxations of candidate slabs, 7 runs: from 8 s (at most 96 atoms) to 35 min (at most 200 atoms, 10 faces) on 16 vCPUs (AMD EPYC), summing to 57 min.", "r²SCAN+U single point, 19 runs (spin-polarised): from 24 s (60 atoms, 4 k-points, cell with vacuum) to 11 min (180 atoms, 6 k-points, cell with vacuum) on 16 vCPUs (AMD EPYC), summing to 60 min.", "r²SCAN+U single point (120 atoms, 64 k-points, spin-polarised, cell with vacuum): 22 min on 32 vCPUs (AMD EPYC).", "r²SCAN+U relaxation in a fixed cell, 11 runs (spin-polarised): from 1.9 min (60 atoms, 24 k-points, 6 steps) to 24 min (120 atoms, 6 k-points, cell with vacuum, 14 steps) on 16 vCPUs (AMD EPYC), summing to 2.3 h.", "r²SCAN+U single point with band energies, 4 runs (spin-polarised): from 22 s (60 atoms, 12 k-points, bands at 1 k-point) to 14 min (180 atoms, 6 k-points, bands at 17 k-points, cell with vacuum) on 16 vCPUs (AMD EPYC), summing to 33 min.", "HSE06 single point with band energies (60 atoms, 12 k-points, bands at 4 k-points, spin-polarised): 2.6 min on 32 vCPUs (AMD EPYC).", "HSE06 single point, with its SCF unconverged, 3 runs (120 atoms, 2 k-points, spin-polarised, cell with vacuum): 19 to 35 min each on 32 vCPUs (AMD EPYC), summing to 76 min.", "HSE06 single point (120 atoms, 2 k-points, spin-polarised, cell with vacuum): 4.8 h on 32 vCPUs (AMD EPYC).", "HSE06 single point (60 atoms, 4 k-points, spin-polarised, cell with vacuum): 3.1 h on 16 vCPUs (AMD EPYC).", "Together these used 334 vCPU-hours.", "These runs were for 6 cuts of its faces together."]}}